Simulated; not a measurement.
{"formula": "CaHfO3", "space_group": "Pnma", "property": "Bader charges", "method": {"name": "r²SCAN, with Bader's analysis of the density", "program": "our DFT code", "known_error": "In our tests on over 100 crystals, our DFT code's and VASP's mean charges of an element differed by 0.01 e in the median, and by about 0.3 e at most, in perchlorates, where our DFT code's match a calculation with all the electrons."}, "notes": ["A Bader charge is not an oxidation state: in a salt it's usually smaller, and in an alloy it also counts how the atoms share the space.", "Our own script averages the atoms' charges, and gives any maximum of the density on a bond between two like atoms of a non-metal or metalloid to those atoms.", "The values leave out spin–orbit coupling.", "The remaining notes are on the crystal's structure and ground state.", "The gap in r²SCAN is typically 20 to 30% too narrow, by our tests."], "values": {"mean_charges_e": {"Ca": 1.6, "Hf": 2.69, "O": -1.43}, "mean_basin_volumes_Å3": {"Ca": 11.7, "Hf": 9.8, "O": 14.0}}, "structure": {"cell": {"a": 5.734, "b": 7.969, "c": 5.556}, "sites": [["Ca", "4c", 0.0501, 0.25, 0.4873], ["Hf", "4a", 0, 0, 0], ["O", "4c", 0.4618, 0.25, 0.6038], ["O", "8d", 0.2011, 0.5548, 0.6985]], "relaxed_in": "r²SCAN", "starting_structure": "a calculated one from the Materials Project"}, "ground_state": {"method": "r²SCAN", "program": "our DFT code", "energy_above_hull_meV_per_atom": 0, "magnetic_order": "none"}, "run_times": {"this_property": ["Our DFT code, r²SCAN single point with Bader charges (20 atoms, 150 k-points): 41 s on 4 vCPUs (Intel Xeon)."]}}